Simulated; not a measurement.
{"series": "Wurtzites with 4 Ca on cation sites and 4 O on anion sites, in a cell of 48 formula units, stress-free", "what_changes": "the host", "about": "These values are gathered from the members' own records, and the series may have further members that aren't given here. A pair of members is compared in the methods that have both. The methods disagree on it if two put it in opposite orders, each by more than any stated margin, and it's otherwise too close to tell if one is within that margin. Signs are counted likewise. A percentage is null where the mean size is within the margin. Agreement between methods doesn't show that they're right.", "quantities": [{"quantity": "the rock salt phase's energy over the wurtzite phase's, in meV per formula unit", "methods_and_checks": ["DFT, from structures that the learned potential PET-MAD proposed. Each semilocal functional has its own relaxations, and any other method is a single point on those of r²SCAN+rVV10. Rock salt's cations are always quasi-random. The nearest checks against measurements follow, for r²SCAN+rVV10. The dopant's share past which rock salt is lower than wurtzite, against where it first appears in films: 33% off on 4 values (mark 25%). This missed our marks. It's 49% against 35 to 40% in AlScN, 37% against 58% in ZnMgO, and 19% against 30% in AlCrN."], "members": [{"member": "AlN", "r²SCAN+rVV10": 310.6, "r²SCAN": 351.7, "PBEsol": 220.0, "LDA": 204.2, "HSE06": 310.9}, {"member": "Al0.67Sc0.33N", "r²SCAN+rVV10": 127.0, "r²SCAN": 170.6, "PBEsol": 63.7, "LDA": 39.0, "HSE06": 146.4}], "agreement": {"margin": 2.0, "all methods": {"on_each_member's_sign": {"agree": 2, "disagree": 0}, "on_each_pair's_order": {"agree": 1, "disagree": 0}}, "r²SCAN against r²SCAN+rVV10": {"on_each_member's_sign": {"agree": 2, "disagree": 0}, "on_each_pair's_order": {"agree": 1, "disagree": 0}, "mean_difference": 42.3, "mean_absolute_difference_as_percent_of_the_mean_size": 19.4, "mean_absolute_difference_in_changes_between_members_as_percent_of_their_mean_size": 1.4}, "PBEsol against r²SCAN+rVV10": {"on_each_member's_sign": {"agree": 2, "disagree": 0}, "on_each_pair's_order": {"agree": 1, "disagree": 0}, "mean_difference": -77.0, "mean_absolute_difference_as_percent_of_the_mean_size": 35.2, "mean_absolute_difference_in_changes_between_members_as_percent_of_their_mean_size": 14.9}, "LDA against r²SCAN+rVV10": {"on_each_member's_sign": {"agree": 2, "disagree": 0}, "on_each_pair's_order": {"agree": 1, "disagree": 0}, "mean_difference": -97.2, "mean_absolute_difference_as_percent_of_the_mean_size": 44.4, "mean_absolute_difference_in_changes_between_members_as_percent_of_their_mean_size": 10.0}, "HSE06 against r²SCAN+rVV10": {"on_each_member's_sign": {"agree": 2, "disagree": 0}, "on_each_pair's_order": {"agree": 1, "disagree": 0}, "mean_difference": 9.85, "mean_absolute_difference_as_percent_of_the_mean_size": 4.5, "mean_absolute_difference_in_changes_between_members_as_percent_of_their_mean_size": 10.4}}}, {"quantity": "the wurtzite phase's gap, in eV", "methods_and_checks": ["DFT, from structures that the learned potential PET-MAD proposed. Each semilocal functional has its own relaxations, and any other method is a single point on those of r²SCAN+rVV10. The gap counts a defect's level. The nearest checks against measurements follow. The HSE06 gap, against AlScN, AlBN, AlYN and ZnMgO films: 12% off on 13 values (mark 10%); the changes are 39% off; 7 of 8 go the right way. This missed our marks."], "members": [{"member": "AlN", "r²SCAN+rVV10": 3.83, "r²SCAN": 3.85, "PBEsol": 3.17, "LDA": 3.42, "HSE06": 4.63}, {"member": "Al0.67Sc0.33N", "r²SCAN+rVV10": 3.4, "r²SCAN": 3.43, "PBEsol": 2.99, "LDA": 2.95, "HSE06": 4.3}], "agreement": {"margin": 0.03, "all methods": {"on_each_member's_sign": {"agree": 2, "disagree": 0}, "on_each_pair's_order": {"agree": 1, "disagree": 0}}, "r²SCAN against r²SCAN+rVV10": {"on_each_member's_sign": {"agree": 2, "disagree": 0}, "on_each_pair's_order": {"agree": 1, "disagree": 0}, "mean_difference": 0.025, "mean_absolute_difference_as_percent_of_the_mean_size": 0.7, "mean_absolute_difference_in_changes_between_members_as_percent_of_their_mean_size": 2.3}, "PBEsol against r²SCAN+rVV10": {"on_each_member's_sign": {"agree": 2, "disagree": 0}, "on_each_pair's_order": {"agree": 1, "disagree": 0}, "mean_difference": -0.535, "mean_absolute_difference_as_percent_of_the_mean_size": 14.8, "mean_absolute_difference_in_changes_between_members_as_percent_of_their_mean_size": 58.1}, "LDA against r²SCAN+rVV10": {"on_each_member's_sign": {"agree": 2, "disagree": 0}, "on_each_pair's_order": {"agree": 1, "disagree": 0}, "mean_difference": -0.43, "mean_absolute_difference_as_percent_of_the_mean_size": 11.9, "mean_absolute_difference_in_changes_between_members_as_percent_of_their_mean_size": 9.3}, "HSE06 against r²SCAN+rVV10": {"on_each_member's_sign": {"agree": 2, "disagree": 0}, "on_each_pair's_order": {"agree": 1, "disagree": 0}, "mean_difference": 0.85, "mean_absolute_difference_as_percent_of_the_mean_size": 23.5, "mean_absolute_difference_in_changes_between_members_as_percent_of_their_mean_size": 23.3}}}]}